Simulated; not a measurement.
{"formula": "La3SbO7", "space_group": "Cmcm", "property": "Seebeck coefficient against doping and temperature", "of": {"carriers": "holes"}, "method": {"name": "Boltzmann equation at a constant relaxation time, on HSE06's bands with spin–orbit coupling, as our own script fitted them to its levels and r²SCAN's", "program": "The DFT code and BoltzTraP2 26.3.1"}, "notes": ["BoltzTraP2 interpolated the bands from 114 k-points that symmetry leaves distinct, and misses further points near the edges by about 2 meV.", "Each mass is that of one parabolic band with as many holes and the same conductivity or Seebeck coefficient.", "The values without an axis are for grains of all orientations side by side.", "While one sign of carrier conducts, the coefficient depends on how the relaxation time changes with energy, and not on its length. The second set of values has scattering in proportion to the density of states, which in doped crystals missed measurements by more, nearly always falling short, and sometimes had the wrong sign.", "The highest power factor is sought among the dopings of 10¹⁷ to 10²¹ per cm³ that give the coefficient the carriers' own sign, and leave the Fermi level within 0.5 eV of the gap.", "Doping only moves the Fermi level in the static crystal's bands, which is crude at 10²¹ per cm³. Phonon drag and polarons are left out, and whether the crystal can be so doped or so heated isn't calculated.", "The remaining notes are on the crystal's structure and ground state.", "The gap in r²SCAN is typically 20 to 30% too narrow, by our tests."], "caution": "Some of these results are doubtful; see the notes after them.", "structure": {"cell": {"a": 11.18, "b": 7.619, "c": 7.765}, "sites": [["La", "4a", 0, 0, 0], ["La", "8g", 0.2275, 0.2969, 0.25], ["Sb", "4b", 0, 0.5, 0], ["O", "4c", 0, 0.4241, 0.25], ["O", "8g", 0.1305, 0.0237, 0.25], ["O", "16h", 0.1243, 0.3167, 0.5346]], "relaxed_in": "r²SCAN", "starting_structure": "a calculated one from the Materials Project"}, "values": {"net_doping_per_cm3": [1e+18, 1e+19, 1e+20, 1e+21], "seebeck_coefficient_microvolt_per_K": {"300 K": [605, 407, 216, 74], "600 K": [699, 500, 305, 128], "900 K": [750, 552, 355, 165]}, "seebeck_coefficient_with_scattering_by_density_of_states_microvolt_per_K": {"300 K": [551, 354, 167, 20], "600 K": [635, 437, 241, 59], "900 K": [686, 488, 291, 99]}, "seebeck_coefficient_by_axis_microvolt_per_K": {"a": {"300 K": [619, 422, 232, 100], "600 K": [730, 531, 336, 159], "900 K": [778, 579, 382, 189]}, "b": {"300 K": [600, 403, 212, 61], "600 K": [684, 485, 289, 107], "900 K": [731, 532, 335, 143]}, "c": {"300 K": [600, 402, 210, 77], "600 K": [701, 503, 308, 143], "900 K": [766, 567, 371, 188]}}, "conductivity_over_relaxation_time_1e18_per_ohm_m_s": {"300 K": [0.014, 0.14, 1.4, 12], "600 K": [0.012, 0.12, 1.2, 9.7], "900 K": [0.0087, 0.087, 0.86, 7.2]}, "conductivity_over_relaxation_time_by_axis_1e18_per_ohm_m_s": {"a": {"300 K": [0.01, 0.1, 1.0, 11], "600 K": [0.01, 0.1, 1.0, 9.8], "900 K": [0.0085, 0.085, 0.84, 7.8]}, "b": {"300 K": [0.028, 0.28, 2.7, 22], "600 K": [0.022, 0.21, 2.1, 16], "900 K": [0.014, 0.14, 1.4, 11]}, "c": {"300 K": [0.0052, 0.052, 0.51, 3.9], "600 K": [0.0042, 0.042, 0.41, 3.4], "900 K": [0.0032, 0.032, 0.31, 2.7]}}, "fermi_level_below_the_valence_band_top_eV": {"300 K": [-0.12, -0.06, 0.01, 0.13], "600 K": [-0.3, -0.18, -0.05, 0.1], "900 K": [-0.51, -0.33, -0.15, 0.05]}, "conductivity_mass_in_electron_masses": {"300 K": [2.0, 2.0, 2.0, 2.3], "600 K": [2.4, 2.4, 2.4, 2.9], "900 K": [3.2, 3.2, 3.3, 3.9]}, "seebeck_mass_in_electron_masses": {"300 K": [2.4, 2.4, 2.4, 2.6], "600 K": [2.5, 2.5, 2.5, 2.5], "900 K": [2.4, 2.4, 2.4, 2.4]}, "highest_power_factor_over_relaxation_time_1e10_W_per_m_K2_s": {"300 K": 7.7, "600 K": 17, "900 K": 20}, "doping_at_that_power_factor_per_cm3": {"300 K": 3e+20, "600 K": 6e+20, "900 K": 8e+20}, "seebeck_coefficient_at_that_power_factor_microvolt_per_K": {"300 K": 138, "600 K": 163, "900 K": 184}, "gap_of_these_bands_eV": 4.61}, "ground_state": {"method": "r²SCAN", "program": "dft", "energy_above_hull_meV_per_atom": 0, "magnetic_order": "none"}, "notes_on_the_results": {"notes": ["The bands are r²SCAN's, corrected by a fit to HSE06's own levels at 38 k-points. Near the edges the fit misses a point that is left out of it by about 4 meV, on average.", "The bands have a gap of 4.61 eV, against a gap of 3.65 eV in r²SCAN with spin–orbit coupling. HSE06 places f bands only roughly, so these results would be unreliable if the narrow f bands of La lay near a band edge, which this calculation doesn't tell.", "Within 0.3 eV of their top, the valence bands have maxima at the zone-boundary point k = (1, 0, 0) (one valley), at the zone-boundary point k = (1, 0, 0.5) (one valley, 0.10 eV lower) and at a point near k = (0.02, 0.42, 0.35) (2 valleys, 0.20 eV lower). Here k is in the reciprocal axes of the conventional cell. Valleys with a barrier of under 15 meV between them count as one.", "The remaining notes are on the crystal's structure and ground state.", "Learned potentials relaxed some other structures of this formula and put them higher, and DFT didn't calculate them, so one may still be lower."], "on_the_method": {"known_error": "In our only tests with gaps over 1 eV in r²SCAN, on three oxides and TiCoSb, whose gaps reach 2.2 eV, it fell short of all 14 measured coefficients, typically by a third."}}, "run_times": {"this_property": ["r²SCAN+SOC single point with band energies, 5 runs (22 atoms, 36 k-points): from 25 s (bands at 8 k-points) to 61 s (bands at 49 k-points) on 16 vCPUs (AMD EPYC), summing to 3.8 min.", "Gaussian-process model of a hybrid's correction to the bands, 3 runs: 1 to 2 s each on 4 vCPUs (AMD EPYC), summing to 5 s.", "HSE06+SOC single point with band energies, 5 runs (22 atoms, 3×3×3 k-mesh, bands at 6 k-points, light settings): 2.2 to 2.8 min each on 32 vCPUs (AMD EPYC), summing to 12 min.", "BoltzTraP2, band interpolation and Boltzmann transport (22 atoms, 17 bands, 114 irreducible k-points): 5 s on 4 vCPUs (AMD EPYC).", "BoltzTraP2, band interpolation and search for valleys (22 atoms, 17 bands, 114 irreducible k-points): 2 s on 4 vCPUs (AMD EPYC).", "Together these used 7.7 vCPU-hours."]}}